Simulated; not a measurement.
{"reaction": "[Ce(HO₂)(H₂O)₆]²⁺ + HO₂⁻ ⇌ [Ce(HO₂)₂(H₂O)₅]⁺ + H₂O", "what": "Binding of HO₂⁻, to give Ce(III) with 2 × peroxide, at a net charge of +1", "ligand": {"name": "peroxide", "as_a_neutral_molecule": "H₂O₂", "SMILES_without_its_movable_protons,_and_with_its_donors_numbered": "[O-:1][O-:2]"}, "about": "An equilibrium in water at 25 °C and infinite dilution, of the sort that decides what wet etches, cleans and polishes dissolve and keep in solution. A complex here has one central atom, and is given in its lowest form found, with whatever number of bound waters that has. Ions and ligands are crossed to fill series, so many of these species would really precipitate, polymerise or react further, or form too slowly to be seen, and none of that is considered.", "series": ["Binding of HO₂⁻, to give M(III) with 2 × peroxide, at a net charge of +1", "Binding of L, with a charge of −1, to give Ce(III) with 2 × L, at a net charge of +1", "Binding of HO₂⁻, to give Ce(III) with n × peroxide, at a net charge of +3 − n"], "method": {"solvent": "There are two models of the water, both inside a continuum. The fuller one gives each solute 12 explicit outer waters, beyond any that are bound to its centre. The other has no outer waters. The continuum has no hydrogen bonds, and hydrates small or highly charged ions too weakly, so without outer waters a reaction that neutralises charge is often too favourable by many powers of ten.", "structures": "The learned potential OrbMol-v2, with a cheap continuum and corrections from DFT, searched the number of bound waters, the donors, the protons' places, the shape and the conformation. The lowest forms were then relaxed in B3LYP-D4 by PySCF, in C-PCM water with SMD's radii, with def2-SVP on H to F, def2-TZVP on heavier atoms (less the main groups' f functions), and diffuse functions on N, chalcogens and halogens. They were ranked by their free energy in ωB97M-V, the main method, less 8 kJ/mol for each bound water, which is our estimate of its gain from outer waters. The lowest was given outer waters, as were any close second and any likely form with one or two more bound waters, which may last only among outer ones. The lowest of those was then taken, by that method and the potential's vibrations, or by DFT's own where those were in doubt. It's used in every method. The model with no outer waters uses the form from which that cluster was begun, which needn't be its own lowest. Except under its clusters, a species is described below as it is with no outer waters.", "outer_waters": "The learned potential searched about 250 arrangements of the outer waters on that form, and B3LYP-D4 relaxed the whole of the likeliest cluster in which the solute keeps its protons and ligands. Its vibrations are from one-sided differences of DFT's forces, less the potential's estimate of their anharmonic error. A solute X has the chemical potential of X(H₂O)₁₂, less that of (H₂O)₁₂ at a twelfth of the liquid's concentration. One minimum so stands for the liquid's many arrangements. Bound waters may come off as it relaxes, which leaves more than 12 outer ones, and those further ones are subtracted at water's own chemical potential. The solute's conformation isn't searched again among the waters, so it may keep an inner hydrogen bond that they would really open. A free ligand, or an ion with only water's ligands, usually has the mean of two or three independent searches. Any CCSD(T) value with outer waters is ωB97M-V's, plus what CCSD(T) changes in the reaction without them, in which each proton is for this counted as H₃O⁺ less H₂O. There is none if a species has another form among the waters.", "free_energies": "All methods share the terms for nuclear motion: a rigid rotor with B3LYP-D4's unscaled harmonic vibrations, from differences of its forces, with Grimme's free-rotor entropy for modes under about 100 cm⁻¹. Small imaginary wavenumbers, which waters' nearly free turns often give, count as real. The terms include the spin's multiplicity and the symmetry number, which for a complex and its clusters is that of its donors on the nearest ideal polyhedron, halved if it's chiral and its ligand isn't. A linear complex has the whole molecule's, if that is larger. Other forms, conformers and orbital degeneracy aren't counted. Solutes are at 1 mol/L, and water is the pure liquid.", "stand_ins": "So it searched again, with a closed-shell element standing in for the centre, for the forms and outer waters of [Ce(HO₂)(H₂O)₆]²⁺, and for the forms and outer waters of [Ce(HO₂)₂(H₂O)₅]⁺. DFT relaxed both results with the real element, and the second was taken if it was clearly lower or a new form.", "energies": "Final energies are single points by PySCF, in the def2-TZVPD basis with density fitting, in SMD's continuum of water at 25 °C, with SMD18's radii for Br and I and at least 2 Å for each metal. Elements past Kr have def2's scalar-relativistic core potentials, and there is no other relativity, no spin–orbit coupling and no counterpoise correction. The second continuum is C-PCM, with 1.2 times the van der Waals radii (1.32 Å for H, and at least 2.4 Å for metals) and no surface tensions. The values in a vacuum are on the same structures. There most ions with two or more negative charges don't bind their last electrons, which only the basis holds in. Ce has def2-TZVP, with no diffuse functions. Open shells are unrestricted. Several fillings of the centre's open shell were tried where its levels lie close. ", "water": "With outer waters, a water molecule's chemical potential is the step from (H₂O)₁₂ to (H₂O)₁₃, by the means of about 16 searches of each. Without them, it's that of one molecule in the continuum, at 55.34 mol/L.", "properties": "Charges, spins and Wiberg's bond orders are of ωB97M-V's orbitals in SMD, in intrinsic atomic orbitals that are built on the free atoms' Hartree–Fock orbitals. The frontier levels are that calculation's too, where the lowest empty one is often a diffuse state, and the dipole is about the centre of mass.", "tests": "Of 464 species that were searched again with twice the starts, 13 came out over 14 kJ/mol lower with outer waters, which is 2.5 powers of ten in a constant, and 13 as much higher. The largest fall was 25 kJ/mol. Of 925 searches of outer waters on ions that had several, 1 ended over 25 kJ/mol above their middle one, or the lower of two. Such a stray is left out, but wouldn't be noticed in a complex with a ligand, which nearly always has only one. In 189 reactions with no outer waters, ωB97M-V/def2-QZVPPD was 2.9 kJ/mol from the main method on average (4.2% of their free energies' mean size). In 189 reactions with no outer waters, ωB97M-V by Psi4 was 0.9 kJ/mol from the main method on average (1.3% of their free energies' mean size).", "runs": "The runs below include those on rival forms, whose warnings needn't apply to the forms that are used."}, "results": [{"model": "with 12 outer waters", "equation": "[Ce(HO₂)(H₂O)₆]²⁺ + HO₂⁻ ⇌ [Ce(HO₂)₂(H₂O)₅]⁺ + H₂O", "known_error": "Against 553 binding constants that were measured, or follow from measured constants, ωB97M-V's values with 12 outer waters were 2.5 powers of ten off on average (50% of their mean size), with a mean error of +1.8. The other methods' average misses were: PBE0-D3(BJ) 3.3, r²SCAN-D4 2.9, CCSD(T) 2.5 (on 131). Between like-charged cases that differ only in the ion or the ligand, the 2741 changes were off by 67% of their measured mean size, and 92% of the 1754 of a power of ten or more had the right sign. Within one oxidation state, the 2708 changes were off by 67% of their measured mean size, and 92% of the 1736 of a power of ten or more had the right sign. The check of ωB97M-V, whose marks were 2 powers of ten, 50% and 85%, was missed. For the 172 with a ligand that we class, like this one, as binding by two donors, the mean error was +2.3, with a standard deviation of 1.8. For the 137 with this case's charges, the mean error was +1.3, with a standard deviation of 2.0. For the 12 with this ion, the mean error was +1.8, with a standard deviation of 2.0. Too few have this ligand to give an error for those.", "scatter": "Independent searches of one solute's outer waters scatter by about 6 kJ/mol, which here is a standard deviation of about 1.5 in the value.", "log₁₀ K of binding": {"ωB97M-V": 4.4, "PBE0-D3(BJ)": 4.8, "r²SCAN-D4": 4.6}, "agreement": "The 3 methods agree in sign, and span 0.4, or 9% of ωB97M-V's value. They share the structures and the model of the water, whose errors aren't in that spread."}, {"model": "with no outer waters", "equation": "[Ce(HO₂)(H₂O)₆]²⁺ + HO₂⁻ ⇌ [Ce(HO₂)₂(H₂O)₅]⁺ + H₂O", "known_error": "Against 553 binding constants that were measured, or follow from measured constants, ωB97M-V's values with no outer waters were 9.3 powers of ten off on average (185% of their mean size), with a mean error of +9.3. The other methods' average misses were: PBE0-D3(BJ) 10.0, r²SCAN-D4 10.1, LC-ωPBE-D3(BJ) 10.4, CCSD(T) 9.1 (on 188). Between like-charged cases that differ only in the ion or the ligand, the 2741 changes were off by 121% of their measured mean size, and 93% of the 1754 of a power of ten or more had the right sign. Within one oxidation state, the 2708 changes were off by 120% of their measured mean size, and 93% of the 1736 of a power of ten or more had the right sign. The check of ωB97M-V, whose marks were 2 powers of ten, 50% and 85%, was missed. For the 172 with a ligand that we class, like this one, as binding by two donors, the mean error was +9.8, with a standard deviation of 4.6. For the 137 with this case's charges, the mean error was +7.7, with a standard deviation of 4.2. For the 12 with this ion, the mean error was +8.8, with a standard deviation of 4.4. Too few have this ligand to give an error for those.", "log₁₀ K of binding": {"ωB97M-V": 10.4, "PBE0-D3(BJ)": 10.4, "r²SCAN-D4": 11.5, "LC-ωPBE-D3(BJ)": 9.8}, "agreement": "The 4 methods agree in sign, and span 1.7, or 16% of ωB97M-V's value. They share the structures and the model of the water, whose errors aren't in that spread.", "in_another_continuum": {"ωB97M-V in C-PCM": 20.0}}], "free_energy's_parts_kJ_per_mol": {"ωB97M-V energy in a vacuum": -1002.5, "ωB97M-V SMD solvation": 921.5, "B3LYP-D4 nuclear motion, with spin and symmetry": 21.4, "total with no outer waters": -59.6, "ωB97M-V change to the model with outer waters": 34.4, "total with 12 outer waters": -25.2}, "species": [{"species": "[Ce(HO₂)(H₂O)₆]²⁺", "spin": "doublet", "spins_tried": ["doublet"], "ωB97M-V_⟨S²⟩": 0.751, "coordination_number": 8, "shape": "distorted square antiprismatic", "bonds_to_the_centre": [{"donor": "O of HO₂", "B3LYP-D4_lengths_Å": [2.296], "ωB97M-V_bond_orders": [0.66]}, {"donor": "OH of HO₂", "B3LYP-D4_lengths_Å": [2.549], "ωB97M-V_bond_orders": [0.28]}, {"donor": "H₂O", "B3LYP-D4_lengths_Å": [2.583, 2.585, 2.585, 2.587, 2.607, 2.616], "ωB97M-V_bond_orders": [0.3, 0.3, 0.3, 0.29, 0.28, 0.28]}], "ωB97M-V_charges_e": {"Ce": 1.49, "HO₂": -0.47, "H₂O, on average": 0.16}, "ωB97M-V_spin_on_the_centre": 1.01, "the_ligands'_movable_protons_are_on": {"O, bound to the centre": 1}, "most_positive_proton": {"on": "O", "ωB97M-V_charge_e": 0.43, "B3LYP-D4_bond_length_Å": 0.971}, "ωB97M-V_levels_eV": {"highest filled": -8.804, "lowest empty": 0.239}, "ωB97M-V_dipole_D": 17.52, "ωB97M-V_SMD_solvation_energy_kJ_per_mol": -1015.1, "B3LYP-D4_zero_point_energy_kJ_per_mol": 411.5, "symmetry_number": 0.5, "searched": {"relaxations by the learned potential": 792, "constitutions ranked by DFT": 86, "forms that DFT began to relax": 18}, "other_forms": [{"form": "[Ce(HO₂)(H₂O)₇]²⁺", "spin": "doublet", "shape": "capped square antiprismatic", "donors": {"OH of HO₂": 1, "O of HO₂": 1, "H₂O": 7}, "the_ligands'_movable_protons_are_on": {"O, bound to the centre": 1}, "free_energy_above_it_with_no_outer_waters_kJ_per_mol": {"ωB97M-V": -3.0, "PBE0-D3(BJ)": 2.2, "r²SCAN-D4": -1.3, "LC-ωPBE-D3(BJ)": 3.0}}, {"form": "[Ce(HO₂)(H₂O)₅]²⁺", "spin": "doublet", "shape": "capped trigonal prismatic", "donors": {"O of HO₂": 1, "OH of HO₂": 1, "H₂O": 5}, "the_ligands'_movable_protons_are_on": {"O, bound to the centre": 1}, "free_energy_above_it_with_no_outer_waters_kJ_per_mol": {"ωB97M-V": 9.1, "PBE0-D3(BJ)": 4.3, "r²SCAN-D4": 14.4, "LC-ωPBE-D3(BJ)": 2.9}}], "forms_compared_with_outer_waters": {"about": "Each is from its own search, and as DFT left it. Their free energies are by ωB97M-V and the learned potential's vibrations, and are unsure by about 10 kJ/mol. ", "forms": [{"form": "[Ce(HO₂)(H₂O)₆]²⁺", "spin": "doublet", "shape": "dodecahedral", "donors": {"O of HO₂": 1, "OH of HO₂": 1, "H₂O": 6}, "the_ligands'_movable_protons_are_on": {"O, bound to the centre": 1}, "free_energy_kJ_per_mol": 0}, {"form": "[Ce(HO₂)(H₂O)₇]²⁺", "spin": "doublet", "shape": "capped square antiprismatic", "donors": {"OH of HO₂": 1, "O of HO₂": 1, "H₂O": 7}, "the_ligands'_movable_protons_are_on": {"O, bound to the centre": 1}, "free_energy_kJ_per_mol": 8}]}, "its_clusters_with_outer_waters": [{"hydrogen_bonds_given_to_the_outer_waters": 13, "hydrogen_bonds_taken_from_them": 4, "ωB97M-V_charge_on_them_e": 0.57, "B3LYP-D4_bonds_to_the_centre_Å": {"O of HO₂": [2.353], "OH of HO₂": [2.562], "H₂O": [2.546, 2.572, 2.577, 2.578, 2.615, 2.619]}, "ωB97M-V_chemical_potential_less_that_with_no_outer_waters_kJ_per_mol": -19.2}]}, {"species": "HO₂⁻", "spin": "singlet", "the_ligands'_movable_protons_are_on": {"O": 1}, "most_positive_proton": {"on": "O", "ωB97M-V_charge_e": 0.394, "B3LYP-D4_bond_length_Å": 0.971}, "ωB97M-V_most_negative_donor's_charge_e": -0.85, "ωB97M-V_levels_eV": {"highest filled": -8.121, "lowest empty": 1.699}, "ωB97M-V_dipole_D": 3.72, "ωB97M-V_SMD_solvation_energy_kJ_per_mol": -365.7, "B3LYP-D4_zero_point_energy_kJ_per_mol": 34.9, "symmetry_number": 1, "searched": {"relaxations by the learned potential": 88, "constitutions ranked by DFT": 1, "forms that DFT began to relax": 3}, "its_clusters_with_outer_waters": [{"hydrogen_bonds_given_to_the_outer_waters": 1, "hydrogen_bonds_taken_from_them": 5, "ωB97M-V_charge_on_them_e": -0.4, "ωB97M-V_chemical_potential_less_that_with_no_outer_waters_kJ_per_mol": -34.4}, {"hydrogen_bonds_given_to_the_outer_waters": 1, "hydrogen_bonds_taken_from_them": 5, "ωB97M-V_charge_on_them_e": -0.4, "ωB97M-V_chemical_potential_less_that_with_no_outer_waters_kJ_per_mol": -32.3}, {"hydrogen_bonds_given_to_the_outer_waters": 1, "hydrogen_bonds_taken_from_them": 4, "ωB97M-V_charge_on_them_e": -0.36, "ωB97M-V_chemical_potential_less_that_with_no_outer_waters_kJ_per_mol": -36.6}]}, {"species": "[Ce(HO₂)₂(H₂O)₅]⁺", "spin": "doublet", "spins_tried": ["doublet"], "ωB97M-V_⟨S²⟩": 0.751, "coordination_number": 9, "shape": "distorted tricapped trigonal prismatic", "bonds_to_the_centre": [{"donor": "O of HO₂", "B3LYP-D4_lengths_Å": [2.339, 2.349], "ωB97M-V_bond_orders": [0.59, 0.57]}, {"donor": "OH of HO₂", "B3LYP-D4_lengths_Å": [2.605, 2.61], "ωB97M-V_bond_orders": [0.24, 0.24]}, {"donor": "H₂O", "B3LYP-D4_lengths_Å": [2.613, 2.627, 2.639, 2.651, 2.699], "ωB97M-V_bond_orders": [0.27, 0.27, 0.26, 0.25, 0.23]}], "ωB97M-V_charges_e": {"Ce": 1.33, "HO₂, on average": -0.53, "H₂O, on average": 0.15}, "ωB97M-V_spin_on_the_centre": 1.01, "the_ligands'_movable_protons_are_on": {"O, bound to the centre": 2}, "most_positive_proton": {"on": "O", "ωB97M-V_charge_e": 0.428, "B3LYP-D4_bond_length_Å": 0.971}, "ωB97M-V_levels_eV": {"highest filled": -8.182, "lowest empty": 0.382}, "ωB97M-V_dipole_D": 9.21, "ωB97M-V_SMD_solvation_energy_kJ_per_mol": -428.4, "B3LYP-D4_zero_point_energy_kJ_per_mol": 391.6, "symmetry_number": 1, "searched": {"relaxations by the learned potential": 1056, "constitutions ranked by DFT": 168, "forms that DFT began to relax": 34}, "other_forms": [{"form": "[Ce(HO₂)₂(H₂O)₄]⁺", "spin": "doublet", "shape": "square antiprismatic", "donors": {"OH of HO₂": 2, "O of HO₂": 2, "H₂O": 4}, "the_ligands'_movable_protons_are_on": {"O, bound to the centre": 2}, "free_energy_above_it_with_no_outer_waters_kJ_per_mol": {"ωB97M-V": -7.8, "PBE0-D3(BJ)": -13.6, "r²SCAN-D4": -10.0, "LC-ωPBE-D3(BJ)": -13.9}}, {"form": "[Ce(HO₂)₂(H₂O)₅]⁺", "spin": "doublet", "shape": "dodecahedral", "donors": {"OH of HO₂": 1, "O of HO₂": 2, "H₂O": 5}, "the_ligands'_movable_protons_are_on": {"O, bound to the centre": 1, "O": 1}, "free_energy_above_it_with_no_outer_waters_kJ_per_mol": {"ωB97M-V": 11.5, "PBE0-D3(BJ)": 9.1, "r²SCAN-D4": 11.6, "LC-ωPBE-D3(BJ)": 11.0}}], "B3LYP-D4_harmonic_wavenumbers_cm⁻¹": "38 51 58 70 76 78 82 85 88 93 99 103 107 115 116 129 139 142 173 191 198 201 216 220 234 252 257 259 266 300 334 340 353 361 366 368 373 462 478 886 892 1275 1293 1565 1565 1569 1571 1572 3690 3721 3758 3760 3760 3763 3764 3837 3838 3839 3842 3843", "B3LYP-D4_atoms_Å": "Ce 0.000 0.000 0.000; O -0.148 1.466 -2.148; O -1.422 1.102 -1.511; O 0.228 -2.528 0.605; O -1.096 -1.915 0.777; O 0.022 -1.643 -2.142; O 0.770 2.441 0.691; O -1.923 0.936 1.524; O 0.987 -0.087 2.447; O 2.523 -0.246 -0.634; H 2.918 -1.109 -0.432; H 1.290 -0.962 2.735; H -2.421 0.255 2.005; H 0.713 3.075 -0.042; H 0.818 -1.609 -2.696; H 0.164 -2.958 -0.268; H 1.723 0.514 2.642; H 0.222 2.824 1.394; H -0.105 0.877 -2.923; H -2.594 1.450 1.048; H 2.772 -0.065 -1.555; H -0.718 -1.523 -2.757", "forms_compared_with_outer_waters": {"about": "Each is from its own search, and as DFT left it. Their free energies are by ωB97M-V and the learned potential's vibrations, and are unsure by about 10 kJ/mol. ", "forms": [{"form": "[Ce(HO₂)₂(H₂O)₅]⁺", "spin": "doublet", "shape": "square antiprismatic", "donors": {"OH of HO₂": 1, "O of HO₂": 2, "H₂O": 5}, "the_ligands'_movable_protons_are_on": {"O, bound to the centre": 1, "O": 1}, "free_energy_kJ_per_mol": 0}, {"form": "[Ce(HO₂)₂(H₂O)₄]⁺", "spin": "doublet", "shape": "square antiprismatic", "donors": {"OH of HO₂": 2, "O of HO₂": 2, "H₂O": 4}, "the_ligands'_movable_protons_are_on": {"O, bound to the centre": 2}, "free_energy_kJ_per_mol": 2}]}, "its_clusters_with_outer_waters": [{"its_form_in_this_cluster": {"form": "[Ce(HO₂)₂(H₂O)₅]⁺", "spin": "doublet", "shape": "square antiprismatic", "donors": {"OH of HO₂": 1, "O of HO₂": 2, "H₂O": 5}, "the_ligands'_movable_protons_are_on": {"O, bound to the centre": 1, "O": 1}}, "hydrogen_bonds_given_to_the_outer_waters": 11, "hydrogen_bonds_taken_from_them": 8, "ωB97M-V_charge_on_them_e": 0.13, "B3LYP-D4_bonds_to_the_centre_Å": {"O of HO₂": [2.372, 2.392], "OH of HO₂": [2.65], "H₂O": [2.567, 2.59, 2.625, 2.651, 2.672]}, "ωB97M-V_chemical_potential_less_that_with_no_outer_waters_kJ_per_mol": -28.3}], "the_first_cluster's_B3LYP-D4_atoms_Å": "Ce 0.000 0.000 0.000; O -0.236 1.506 -2.168; O -1.417 1.373 -1.318; O 0.015 -2.798 0.676; O -1.155 -1.940 0.790; O 0.205 -1.576 -2.148; O 0.834 2.399 0.760; O -1.981 0.788 1.533; O 0.997 -0.156 2.360; O 2.517 0.151 -0.590; H 3.107 0.077 0.176; H 1.143 -1.059 2.728; H -2.242 0.077 2.164; H 0.706 3.162 0.144; H -0.156 -2.487 -2.052; H -0.222 -3.409 -0.063; H 1.832 0.352 2.461; H 0.300 2.640 1.557; H -0.484 0.983 -2.970; H -2.812 1.158 1.140; H 2.815 -0.533 -1.241; H -0.242 -1.194 -2.938; O -0.842 2.876 2.869; H -0.479 2.574 3.716; H -1.336 2.099 2.508; O -1.178 -0.231 -4.072; H -1.246 -0.269 -5.037; H -2.092 -0.317 -3.699; O 3.028 1.739 2.294; H 3.853 1.582 1.812; H 2.401 2.107 1.628; O -3.092 -2.588 -0.928; H -3.870 -2.910 -0.450; H -2.418 -2.349 -0.227; O -0.882 -4.039 -1.588; H -1.833 -3.795 -1.513; H -0.834 -4.913 -2.003; O -4.154 2.019 0.449; H -4.533 1.474 -0.258; H -3.663 2.730 -0.023; O 0.228 4.624 -0.723; H -0.733 4.426 -0.831; H 0.580 4.651 -1.626; O -2.296 -1.471 3.121; H -1.786 -1.801 2.328; H -1.637 -1.385 3.827; O -3.330 -0.224 -2.426; H -3.305 -1.058 -1.906; H -2.685 0.373 -1.969; O -2.400 3.736 -0.923; H -2.011 2.829 -1.146; H -2.814 4.053 -1.740; O 1.181 -2.789 3.134; H 0.559 -3.025 3.839; H 0.714 -3.003 2.294; O 2.906 -1.691 -2.541; H 1.921 -1.769 -2.491; H 3.245 -2.554 -2.259"}], "run_times": ["a search by a learned potential (OrbMol-v2, with a cheap continuum), with single points by B3LYP-D4 in C-PCM water in PySCF, 4 runs (3 to 28 atoms): 18 to 1,385 s each on 8 vCPUs (AMD EPYC, Intel Xeon).", "relaxation of the likeliest forms by B3LYP-D4 in C-PCM water, in PySCF, 11 runs (22 to 31 atoms): 310 to 2,632 s each on 16 vCPUs (AMD EPYC, Intel Xeon).", "a search by a learned potential (OrbMol-v2, with a cheap continuum), with single points and forces by B3LYP-D4 in C-PCM water in PySCF, 4 runs (22 to 31 atoms): 1,120 to 2,768 s each on 8 vCPUs (AMD EPYC).", "relaxation of the likeliest forms by B3LYP-D4 in C-PCM water, in PySCF (16 atoms): 456 s on 8 vCPUs (AMD EPYC).", "a search by a learned potential (OrbMol-v2, with a cheap continuum and a closed-shell stand-in for the centre), with single points by B3LYP-D4 in C-PCM water in PySCF, 2 runs (28 to 31 atoms): 1,087 to 2,362 s each on 8 vCPUs (Intel Xeon).", "a search by a learned potential (OrbMol-v2, with a cheap continuum and a closed-shell stand-in for the centre), with single points and forces by B3LYP-D4 in C-PCM water in PySCF, 4 runs (28 to 31 atoms): 1,644 to 3,220 s each on 8 vCPUs (AMD EPYC, Intel Xeon).", "relaxation of the likeliest forms by B3LYP-D4 in C-PCM water, in PySCF, 2 runs (3 atoms): 17 to 31 s each on 4 vCPUs (AMD EPYC).", "vibrations by B3LYP-D4 in C-PCM water, in PySCF, 2 runs (3 atoms): 5 to 7 s each on 4 vCPUs (AMD EPYC).", "def2-TZVPD single points in PySCF, in four functionals in SMD water, and in ωB97M-V also in C-PCM and a vacuum, 17 runs (3 to 25 atoms): 11 to 1,879 s each on 4 vCPUs (AMD EPYC, Intel Xeon).", "def2-TZVPD single points in PySCF, in four functionals in SMD water, and in ωB97M-V also in C-PCM and a vacuum, 7 runs (25 to 28 atoms): 805 to 1,268 s each on 8 vCPUs (AMD EPYC, Intel Xeon).", "vibrations by B3LYP-D4 in C-PCM water, in PySCF, 7 runs (19 to 25 atoms): 454 to 1,653 s each on 16 vCPUs (AMD EPYC, Intel Xeon).", "a search of outer waters by a learned potential (OrbMol-v2, with a cheap continuum), 7 runs (39 to 61 atoms): 526 to 1,583 s each on 32 vCPUs (AMD EPYC, Intel Xeon).", "relaxation with outer waters by B3LYP-D4 in C-PCM water, in PySCF, 8 runs (55 to 61 atoms): 1,242 to 2,577 s each on 32 vCPUs (AMD EPYC, Intel Xeon).", "a search of outer waters by a learned potential (OrbMol-v2, with a cheap continuum), with a closed-shell stand-in for the centre, 4 runs (55 to 61 atoms): 1,281 to 2,402 s each on 32 vCPUs (AMD EPYC).", "def2-TZVPD single points in PySCF, in three functionals in SMD water, 4 runs (55 to 61 atoms): 1,096 to 2,105 s each on 32 vCPUs (AMD EPYC, Intel Xeon).", "vibrations with outer waters by B3LYP-D4 in C-PCM water, in PySCF, 13 runs (39 to 58 atoms): 663 to 5,088 s each on 32 vCPUs (AMD EPYC, Intel Xeon).", "relaxation with outer waters by B3LYP-D4 in C-PCM water, in PySCF, 3 runs (39 atoms): 289 to 474 s each on 16 vCPUs (AMD EPYC, Intel Xeon).", "def2-TZVPD single points in PySCF, in three functionals in SMD water, 3 runs (39 atoms): 1,070 to 1,214 s each on 8 vCPUs (AMD EPYC)."]}